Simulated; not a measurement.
{"formula": "CdCN2", "space_group": "R-3m", "property": "point defect", "of": {"defect": "interstitial Cd"}, "method": {"name": "DD-RSH-CAM supercell at one k-point, with the atoms held where r²SCAN left them after a search in PBEsol, and corrected for its size", "program": "VASP 6.6.1, with our DFT code for the band gap and the permittivities, and pydefect 0.10.1 for the correction", "known_error": "This sort of defect wasn't checked systematically, but donors' levels deeper than 0.1 eV were 0.4 eV from measured ones on average, and anion vacancies' 0.2 eV."}, "notes": ["Charges from +2 to 0 were calculated, in a supercell of 64 atoms whose images lie 9.5 Å apart. There, at one mean-value k-point, away from Γ, VASP relaxed seven defect structures with PBEsol, and then, with r²SCAN, the best at each charge that the defect held. A relaxation stops, often at its first step in the second functional, once it is predicted to gain under 4 meV more in the first or 8 meV in the second, and that gain is counted. One that runs out of steps may have up to 50 meV left. The size correction (after Kumagai and Oba) uses a static permittivity of 8.1 to 16.9 by axis.", "Only its likeliest places were calculated, so a lower one may have been missed. Only the nearest neighbours are listed, so longer bonds may be left out.", "The remaining notes are on the crystal's structure and ground state.", "The gap in r²SCAN is typically 20 to 30% too narrow, by our tests."], "caution": "Some of these results are doubtful; see the notes after them.", "structure": {"cell": {"a": 3.547, "c": 14.549}, "sites": [["Cd", "3a", 0, 0, 0], ["C", "3b", 0, 0, 0.5], ["N", "6c", 0, 0, 0.4156]], "relaxed_in": "r²SCAN", "starting_structure": "a measured one from the Crystallography Open Database"}, "values": {"host_band_gap_eV": 4.57, "stable_charges": [2, 0], "further_charges_may_be_stable": true, "transition_levels": [{"charges": "+2/0", "above_valence_band_eV": 1.8, "below_conduction_band_eV": 2.78}]}, "ground_state": {"method": "r²SCAN", "program": "our DFT code", "energy_above_hull_meV_per_atom": 0, "magnetic_order": "none"}, "notes_on_the_results": {"notes": ["VASP then ran DD-RSH-CAM on three of the defect's structures and on the perfect cell, with the atoms held. Those are the states that were stable in r²SCAN or might become so, and the hybrid hasn't tested any other charge. The valence-band top is the perfect cell's highest level, moved by r²SCAN's step from its k-point to the true top, and the gap of 4.6 eV is DD-RSH-CAM's by our DFT code. DD-RSH-CAM's share of exact exchange falls from 100% at short range to 24% at long range, which is the inverse of the crystal's electronic permittivity, and is half way between at 0.3 Å.", "As the Fermi level rises through the gap, the defect's charge goes from +2 to 0. (+2/0) lies 1.80 eV above the valence-band top and 2.78 eV below the conduction-band bottom. It takes more than one electron at once (negative U), and there the charge +1 lies 0.24 eV higher. No negative state was found to be stable in the gap.", "Counting from the valence-band top, the study from r²SCAN's energies, in HSE06's gap of 3.6 eV, has (+2/0) at 1.05 eV. That puts (+2/0) 2.58 eV below HSE06's conduction-band bottom.", "At a charge of +2, it has 4 N at 2.19 to 2.31 Å and 3 C at 2.52 to 2.55 Å. At a charge of 0, it has 3 N at 2.44 Å, 3 C at 2.53 Å and 1 Cd at 2.57 Å, and 3 N atoms have moved 0.9 Å away from it.", "No run was made at a negative charge, since the search stops where PBEsol shows no level of the defect's own for more electrons, so such a state isn't ruled out."]}, "run_times": {"this_property": ["Our DFT code, r²SCAN DFPT permittivity and Born charges with their ground state (4 atoms, 320 k-points, further k-points of its own for the field's response): 9 s on 4 vCPUs (AMD EPYC).", "Our DFT code, RPA@r²SCAN dielectric matrix at one q-point with its ground state (4 atoms, 16 k-points, 474 empty bands, 150 eV screening cutoff): 4 s on 4 vCPUs (AMD EPYC).", "Our DFT code, DD-RSH-CAM single point (4 atoms, 196 k-points): 7 s on 16 vCPUs (AMD EPYC).", "Our DFT code, DD-RSH-CAM's screened stand-in single point with band energies (4 atoms, 196 k-points, bands at 2 k-points): 15 s on 16 vCPUs (AMD EPYC).", "Our DFT code, r²SCAN single point (4 atoms, 196 k-points): 4 s on 4 vCPUs (AMD EPYC).", "Our DFT code, HSE06 single point with band energies (4 atoms, 196 k-points, bands at 2 k-points): 13 s on 16 vCPUs (AMD EPYC).", "Our DFT code, r²SCAN single point with band energies (4 atoms, 320 k-points, bands at 4 k-points): 4 s on 4 vCPUs (AMD EPYC).", "Our DFT code, r²SCAN DFPT Γ-point phonons, permittivity and Born charges with their ground state (4 atoms, 320 k-points, further k-points of its own for the field's response): 14 s on 4 vCPUs (AMD EPYC).", "pydefect, finite-size charge corrections, 9 runs: 2 to 3 s each on 4 vCPUs, summing to 25 s.", "Its runs, timed or not, include those on the perfect crystal, and the semilocal search for the defect's structures."]}}